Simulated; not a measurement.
{"formula": "C4H4IN3", "space_group": "Cmce", "property": "refractive index and optical absorption", "method": {"name": "r²SCAN+rVV10 by independent particles, moved to HSE06's gap, without excitons, local fields, phonons or spin–orbit coupling", "program": "dft", "known_error": "In our tests on three crystals of molecules or rare-gas atoms the refractive index was 6 to 9% too high, partly because their relaxed cells are denser than the measured ones."}, "notes": ["Local fields, which are strong in a molecule or a molecular ion, would lower the index most along its bonds, and can halve the birefringence. If p, d or f levels of I form a band edge, spin–orbit coupling mixes them, which can brighten a weak or forbidden transition, though not one that parity forbids, and can shrink the spread between polarisations.", "The onsets rest on HSE06's gap, which is too narrow in such crystals, and leave out excitons, which lower a real edge and so take back much of that error, or reverse it. In our two tests, that gap lay 0.3 and 0.4 eV above the measured edge of absorption.", "Coordinates of k are in the reciprocal axes of the conventional cell.", "The remaining notes are on the crystal's structure and ground state.", "In a crystal of molecules, the gap in r²SCAN+rVV10 was typically 35 to 45% narrower than by G₀W₀ in our tests."], "caution": "Some of these results are doubtful; see the notes after them.", "structure": {"cell": {"a": 7.794, "b": 8.217, "c": 17.863}, "sites": [["C", "8f", 0, 0.0714, 0.1463], ["C", "8f", 0, 0.1796, 0.9493], ["C", "16g", 0.1523, -0.0052, 0.8805], ["H", "16g", 0.1129, 0.1606, 0.5201], ["H", "16g", 0.2241, 0.0542, 0.3637], ["N", "8f", 0, 0.1904, 0.4947], ["N", "16g", 0.154, 0.1193, 0.9277], ["I", "8f", 0, 0.2664, 0.2211]], "relaxed_in": "r²SCAN+rVV10", "starting_structure": "a measured one from the Crystallography Open Database"}, "values": {"refractive_index_at_long_wavelengths": 1.89, "electronic_permittivity": 3.59, "refractive_index_at_589_nm": 1.95, "refractive_index_at_589_nm_by_polarisation": {"along a": 1.93, "along b": 2.02, "along c": 1.91}, "birefringence_at_long_wavelengths": 0.102, "birefringence_at_589_nm": 0.113, "abbe_number": 19, "onset_of_direct_absorption_at_1_per_μm_eV": 3.58, "onset_above_band_gap_eV": 0.01, "onset_of_direct_absorption_at_10_per_μm_eV": 3.96, "direct_absorption_at_589_nm_per_μm": 0, "efficiency_of_an_ideal_solar_cell_0.5_μm_thick_by_direct_absorption_percent": 1.0}, "ground_state": {"method": "r²SCAN+rVV10", "program": "dft", "energy_above_hull_meV_per_atom": 257, "magnetic_order": "none"}, "notes_on_the_results": {"notes": ["Every transition is moved up by 0.83 eV, which makes the least direct gap 3.57 eV, as in HSE06. That is also its band gap, to within 0.02 eV.", "The transition across r²SCAN+rVV10's least direct gap, at the zone-boundary point k = (0, 1, 0), is weak: its Kane energy 2|p|²/m is 0.32 eV, as a mean over polarisations (0.97 along a, 0.00 along b and 0.00 along c). That is summed over the 2 transitions within about 0.03 eV of the lowest. The first transition at that point whose mean Kane energy is 1 eV or more lies 1.10 eV higher.", "Some polarisation reaches 1 per μm at 3.57 eV, and at 3.93 eV all of them do, a spread of 0.36 eV. By axis, it is first reached at 3.57 eV along a, 3.92 eV along b and 3.93 eV along c.", "Up to 11 eV, the mean ε₂, smoothed by 0.1 eV, has peaks of 5.5 at 5.4 eV, 6.3 at 7.3 eV and 3.5 at 9.7 eV.", "Spin–orbit coupling, which is left out, narrows the least direct gap by 0.06 eV, and may move the onsets by as much.", "The remaining notes are on the crystal's structure and ground state.", "Its volume ends 6% smaller than in the measured structure from which it began. The calculation leaves out thermal and zero-point expansion."]}, "run_times": {"this_property": ["HSE06 single point with band energies (48 atoms, 16 k-points, bands at 4 k-points): 21 s on 16 vCPUs (AMD EPYC).", "r²SCAN+rVV10 single point with independent-particle optics (48 atoms, 32 k-points, 16-point k-mesh for the optics, 233 bands, k·p interpolation between the k-points): 37 s on 16 vCPUs (AMD EPYC).", "r²SCAN+rVV10 single point with independent-particle optics (48 atoms, 32 k-points, 1 k-point for the optics, 71 empty bands): 16 s on 16 vCPUs (AMD EPYC).", "Together these used 20 vCPU-minutes."]}}